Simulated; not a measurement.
{"series": "Ti adatoms on metals' fcc (110) faces", "what_changes": "the substrate's metal", "about": "These values are gathered from the members' own records, and the series may have further members that aren't given here. A pair of members is compared in the methods that have both. The methods disagree on it if two put it in opposite orders, each by more than any stated margin, and it's otherwise too close to tell if one is within that margin. Signs are counted likewise. A percentage is null where the mean size is within the margin. Agreement between methods doesn't show that they're right.", "quantities": [{"quantity": "barrier for hopping, in any other direction, in eV", "methods_and_checks": ["Plane-wave PAW in the DFT code. Sites and paths were searched on a learned potential that was corrected to each member's first method, and were converged in every semilocal one, while any hybrid's values are single points. A barrier for hopping is the highest saddle on the lowest route that was found from the adatom's lowest site to a copy of it, less that site's energy. On flat faces, mostly of metals, r²SCAN+rVV10's barriers have a median error of 26% against 87 measurements, which misses our mark of 20%."], "members": [{"member": "Al(110)", "note": "Its own record lists a doubt, and the adatom is only metastable on the surface. A rearranged structure has an adsorption energy of -5.25 eV in r²SCAN+rVV10.", "r²SCAN+rVV10": 1.773, "PBEsol": 1.804, "RPBE": 1.587}, {"member": "Cu(110)", "note": "Its own record lists a doubt, and the adatom is only metastable on the surface. A rearranged structure has an adsorption energy of -4.22 eV in r²SCAN+rVV10.", "r²SCAN+rVV10": 1.499, "PBEsol": 1.715, "RPBE": 1.468}, {"member": "Rh(110)", "note": "Its own record lists a doubt, and the adatom is only metastable on the surface. A rearranged structure has an adsorption energy of -7.71 eV in PBEsol.", "PBEsol": 1.246, "r²SCAN+rVV10": 1.204, "RPBE": 1.105}, {"member": "Ag(110)", "note": "Its own record lists a doubt, and the adatom is only metastable on the surface. A rearranged structure has an adsorption energy of -3.56 eV in r²SCAN+rVV10.", "r²SCAN+rVV10": 1.303, "PBEsol": 1.564, "RPBE": 1.254}, {"member": "Ir(110)", "note": "Its own record lists a doubt.", "PBEsol": 1.434, "r²SCAN+rVV10": 1.458, "RPBE": 1.27}], "agreement": {"margin": 0.02, "all methods": {"on_each_member's_sign": {"agree": 5, "disagree": 0}, "on_each_pair's_order": {"agree": 9, "disagree": 1}}, "PBEsol against r²SCAN+rVV10": {"on_each_member's_sign": {"agree": 5, "disagree": 0}, "on_each_pair's_order": {"agree": 9, "disagree": 1}, "mean_difference": 0.105, "mean_absolute_difference_as_percent_of_the_mean_size": 7.9, "mean_absolute_difference_in_changes_between_members_as_percent_of_their_mean_size": 56.6}, "RPBE against r²SCAN+rVV10": {"on_each_member's_sign": {"agree": 5, "disagree": 0}, "on_each_pair's_order": {"agree": 9, "disagree": 0, "too_close_to_tell": 1}, "mean_difference": -0.111, "mean_absolute_difference_as_percent_of_the_mean_size": 7.6, "mean_absolute_difference_in_changes_between_members_as_percent_of_their_mean_size": 33.8}}}, {"quantity": "barrier for exchange with a surface atom, in eV", "methods_and_checks": ["Plane-wave PAW in the DFT code. Sites and paths were searched on a learned potential that was corrected to each member's first method, and were converged in every semilocal one, while any hybrid's values are single points. In an exchange the adatom takes a surface atom's place, and that atom becomes the adatom. On flat faces, mostly of metals, r²SCAN+rVV10's barriers have a median error of 26% against 87 measurements, which misses our mark of 20%."], "members": [{"member": "Al(110)", "note": "Its own record lists a doubt, and the adatom is only metastable on the surface. A rearranged structure has an adsorption energy of -5.25 eV in r²SCAN+rVV10.", "r²SCAN+rVV10": 0.184, "PBEsol": 0.075, "RPBE": 0.129}, {"member": "Cu(110)", "note": "Its own record lists a doubt, and the adatom is only metastable on the surface. A rearranged structure has an adsorption energy of -4.22 eV in r²SCAN+rVV10.", "r²SCAN+rVV10": 0.294, "PBEsol": 0.17, "RPBE": 0.183}, {"member": "Rh(110)", "note": "Its own record lists a doubt, and the adatom is only metastable on the surface. A rearranged structure has an adsorption energy of -7.71 eV in PBEsol.", "PBEsol": 0.344, "r²SCAN+rVV10": 0.217, "RPBE": 0.23}, {"member": "Ag(110)", "note": "Its own record lists a doubt, and the adatom is only metastable on the surface. A rearranged structure has an adsorption energy of -3.56 eV in r²SCAN+rVV10.", "r²SCAN+rVV10": 0.208, "PBEsol": 0.217, "RPBE": 0.12}, {"member": "Ir(110)", "note": "Its own record lists a doubt.", "PBEsol": 0.898, "r²SCAN+rVV10": 0.842, "RPBE": 0.769}], "agreement": {"margin": 0.02, "all methods": {"on_each_member's_sign": {"agree": 5, "disagree": 0}, "on_each_pair's_order": {"agree": 6, "disagree": 2, "too_close_to_tell": 2}}, "PBEsol against r²SCAN+rVV10": {"on_each_member's_sign": {"agree": 5, "disagree": 0}, "on_each_pair's_order": {"agree": 7, "disagree": 2, "too_close_to_tell": 1}, "mean_difference": -0.0082, "mean_absolute_difference_as_percent_of_the_mean_size": 24.4, "mean_absolute_difference_in_changes_between_members_as_percent_of_their_mean_size": 47.6}, "RPBE against r²SCAN+rVV10": {"on_each_member's_sign": {"agree": 5, "disagree": 0}, "on_each_pair's_order": {"agree": 7, "disagree": 1, "too_close_to_tell": 2}, "mean_difference": -0.0628, "mean_absolute_difference_as_percent_of_the_mean_size": 19.5, "mean_absolute_difference_in_changes_between_members_as_percent_of_their_mean_size": 20.0}}}, {"quantity": "adsorption energy, in eV", "methods_and_checks": ["Plane-wave PAW in the DFT code. Sites and paths were searched on a learned potential that was corrected to each member's first method, and were converged in every semilocal one, while any hybrid's values are single points. An adsorption energy is from the clean slab and the free atom, and is negative where the atom binds. Against 26 measured adsorption energies of metal atoms, nearly all on metals, r²SCAN+rVV10's median error is 26% (0.53 eV; always guessing the measured median gives 15%), and it binds too strongly in 21. That misses our mark of 10%."], "members": [{"member": "Al(110)", "note": "Its own record lists a doubt, and the adatom is only metastable on the surface. A rearranged structure has an adsorption energy of -5.25 eV in r²SCAN+rVV10.", "r²SCAN+rVV10": -4.088, "PBEsol": -4.943, "RPBE": -4.129}, {"member": "Cu(110)", "note": "Its own record lists a doubt, and the adatom is only metastable on the surface. A rearranged structure has an adsorption energy of -4.22 eV in r²SCAN+rVV10.", "r²SCAN+rVV10": -3.981, "PBEsol": -4.639, "RPBE": -3.586}, {"member": "Rh(110)", "note": "Its own record lists a doubt, and the adatom is only metastable on the surface. A rearranged structure has an adsorption energy of -7.71 eV in PBEsol.", "PBEsol": -7.43, "r²SCAN+rVV10": -6.443, "RPBE": -6.2}, {"member": "Ag(110)", "note": "Its own record lists a doubt, and the adatom is only metastable on the surface. A rearranged structure has an adsorption energy of -3.56 eV in r²SCAN+rVV10.", "r²SCAN+rVV10": -3.221, "PBEsol": -3.875, "RPBE": -2.831}, {"member": "Ir(110)", "note": "Its own record lists a doubt.", "PBEsol": -7.871, "r²SCAN+rVV10": -7.069, "RPBE": -6.658}], "agreement": {"margin": 0.02, "all methods": {"on_each_member's_sign": {"agree": 5, "disagree": 0}, "on_each_pair's_order": {"agree": 10, "disagree": 0}}, "PBEsol against r²SCAN+rVV10": {"on_each_member's_sign": {"agree": 5, "disagree": 0}, "on_each_pair's_order": {"agree": 10, "disagree": 0}, "mean_difference": -0.791, "mean_absolute_difference_as_percent_of_the_mean_size": 16.0, "mean_absolute_difference_in_changes_between_members_as_percent_of_their_mean_size": 8.5}, "RPBE against r²SCAN+rVV10": {"on_each_member's_sign": {"agree": 5, "disagree": 0}, "on_each_pair's_order": {"agree": 10, "disagree": 0}, "mean_difference": 0.28, "mean_absolute_difference_as_percent_of_the_mean_size": 6.0, "mean_absolute_difference_in_changes_between_members_as_percent_of_their_mean_size": 10.4}}}, {"quantity": "barrier for hopping, in the easiest direction, in eV", "methods_and_checks": ["Plane-wave PAW in the DFT code. Sites and paths were searched on a learned potential that was corrected to each member's first method, and were converged in every semilocal one, while any hybrid's values are single points. A barrier for hopping is the highest saddle on the lowest route that was found from the adatom's lowest site to a copy of it, less that site's energy. On flat faces, mostly of metals, r²SCAN+rVV10's barriers have a median error of 26% against 87 measurements, which misses our mark of 20%."], "members": [{"member": "Cu(110)", "note": "Its own record lists a doubt, and the adatom is only metastable on the surface. A rearranged structure has an adsorption energy of -4.22 eV in r²SCAN+rVV10.", "r²SCAN+rVV10": 0.221, "PBEsol": 0.138, "RPBE": 0.17}, {"member": "Rh(110)", "note": "Its own record lists a doubt, and the adatom is only metastable on the surface. A rearranged structure has an adsorption energy of -7.71 eV in PBEsol.", "PBEsol": 0.085, "r²SCAN+rVV10": 0.056, "RPBE": 0.067}, {"member": "Ir(110)", "note": "Its own record lists a doubt.", "PBEsol": 0.403, "r²SCAN+rVV10": 0.425, "RPBE": 0.382}], "agreement": {"margin": 0.02, "all methods": {"on_each_member's_sign": {"agree": 3, "disagree": 0}, "on_each_pair's_order": {"agree": 3, "disagree": 0}}, "PBEsol against r²SCAN+rVV10": {"on_each_member's_sign": {"agree": 3, "disagree": 0}, "on_each_pair's_order": {"agree": 3, "disagree": 0}, "mean_difference": -0.0253, "mean_absolute_difference_as_percent_of_the_mean_size": 19.1, "mean_absolute_difference_in_changes_between_members_as_percent_of_their_mean_size": 30.4}, "RPBE against r²SCAN+rVV10": {"on_each_member's_sign": {"agree": 3, "disagree": 0}, "on_each_pair's_order": {"agree": 3, "disagree": 0}, "mean_difference": -0.0277, "mean_absolute_difference_as_percent_of_the_mean_size": 15.0, "mean_absolute_difference_in_changes_between_members_as_percent_of_their_mean_size": 16.8}}}]}